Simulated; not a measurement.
{"formula": "SrGdCuSe3", "space_group": "Pnma", "property": "infrared spectrum", "method": {"name": "r²SCAN+rVV10, from the harmonic vibrations at Γ and the Born charges, with those charges from Berry phases, and with the electronic permittivity in PBEsol", "program": "dft", "known_error": "In our tests of r²SCAN on 200 measured infrared and Raman lines of 41 crystals, half of the frequencies were within 1.6% and nine in ten within 7%, soft ones worst, but no intensity was compared with a measurement; none of those tests was on a magnet."}, "notes": ["By symmetry, the optical modes are 12Ag + 6B1g + 12B2g + 6B3g, seen in Raman spectra alone; 11B1u + 5B2u + 11B3u, seen in infrared spectra alone; and 6Au, seen in neither.", "Only a few kinds of bond are examined in naming a mode's motion, so it may also stretch others.", "The lines are at their harmonic, transverse frequencies. Stability away from Γ wasn't calculated. Intensities are areas, averaged over directions and for a mole of the formula as it's written. A relative one has the largest as 100, and is null where symmetry forbids the line. Brackets give the direction of the field that is absorbed. Only the main shares of the kinetic energy are given.", "The remaining notes are on the crystal's structure and ground state.", "The gap in r²SCAN+rVV10 is typically 20 to 30% too narrow, by our tests.", "r²SCAN+rVV10 can choose the wrong magnetic order, or give one to a crystal that really has none."], "caution": "Some of these results are doubtful; see the notes after them.", "structure": {"cell": {"a": 10.679, "b": 4.086, "c": 13.452}, "sites": [["Sr", "4c", 0.2278, 0.25, 0.0001], ["Gd", "4c", 0.4848, 0.25, 0.2429], ["Cu", "4c", 0.2623, 0.25, 0.7217], ["Se", "4c", 0.0874, 0.25, 0.6054], ["Se", "4c", 0.2383, 0.25, 0.328], ["Se", "4c", 0.4474, 0.25, 0.6144]], "relaxed_in": "r²SCAN+rVV10", "starting_structure": "a calculated one from the Materials Project"}, "values": {"infrared_active_lines": 27, "strongest_line_cm-1": 144, "its_intensity_km_per_mol": 333, "total_intensity_km_per_mol": 1186, "highest_polar_longitudinal_frequency_cm-1": 204, "lines": [{"frequency_cm-1": 24, "symmetry": "Ag", "relative_intensity": null, "raman_active": true, "kinetic_energy": "Se 40%, Gd 33%, Sr 20%"}, {"frequency_cm-1": 42, "symmetry": "Ag", "relative_intensity": null, "raman_active": true, "kinetic_energy": "Gd 51%, Se 31%"}, {"frequency_cm-1": 46, "symmetry": "B1g", "relative_intensity": null, "raman_active": true, "kinetic_energy": "Gd 53%, Se 38%"}, {"frequency_cm-1": 49, "symmetry": "B3u (∥ a)", "relative_intensity": 1, "raman_active": false, "kinetic_energy": "Gd 42%, Se 33%, Sr 23%"}, {"frequency_cm-1": 56, "symmetry": "Au", "relative_intensity": null, "raman_active": false, "kinetic_energy": "Gd 61%, Se 34%"}, {"frequency_cm-1": 56, "symmetry": "B3g", "relative_intensity": null, "raman_active": true, "kinetic_energy": "Gd 49%, Se 32%"}, {"frequency_cm-1": 64, "symmetry": "B3g", "relative_intensity": null, "raman_active": true, "kinetic_energy": "Cu 34%, Se 32%, Gd 19%"}, {"frequency_cm-1": 64, "symmetry": "B1g", "relative_intensity": null, "raman_active": true, "kinetic_energy": "Cu 49%, Se 30%, Sr 19%"}, {"frequency_cm-1": 64, "symmetry": "B2g", "relative_intensity": null, "raman_active": true, "kinetic_energy": "Sr 36%, Se 35%, Gd 16%"}, {"frequency_cm-1": 67, "symmetry": "B2g", "relative_intensity": null, "raman_active": true, "kinetic_energy": "Gd 45%, Se 40%"}, {"frequency_cm-1": 68, "symmetry": "Au", "relative_intensity": null, "raman_active": false, "kinetic_energy": "Cu 50%, Se 31%"}, {"frequency_cm-1": 68, "symmetry": "B1u (∥ c)", "relative_intensity": 0, "raman_active": false, "kinetic_energy": "Sr 55%, Se 30%"}, {"frequency_cm-1": 70, "symmetry": "Ag", "relative_intensity": null, "raman_active": true, "kinetic_energy": "Se 41%, Cu 37%, Sr 20%"}, {"frequency_cm-1": 71, "symmetry": "B3u (∥ a)", "relative_intensity": 0, "raman_active": false, "kinetic_energy": "Se 53%, Cu 40%"}, {"frequency_cm-1": 73, "symmetry": "B2u (∥ b)", "relative_intensity": 1, "raman_active": false, "kinetic_energy": "Cu 51%, Gd 26%, Se 22%"}, {"frequency_cm-1": 77, "symmetry": "B2g", "relative_intensity": null, "raman_active": true, "kinetic_energy": "Sr 40%, Se 39%, Cu 17%"}, {"frequency_cm-1": 84, "symmetry": "B1u (∥ c)", "relative_intensity": 0, "raman_active": false, "kinetic_energy": "Cu 33%, Sr 33%, Se 32%"}, {"frequency_cm-1": 88, "symmetry": "B3u (∥ a)", "relative_intensity": 11, "raman_active": false, "kinetic_energy": "Se 38%, Cu 31%, Gd 31%"}, {"frequency_cm-1": 90, "symmetry": "Ag", "relative_intensity": null, "raman_active": true, "kinetic_energy": "Cu 41%, Se 33%, Gd 23%"}, {"frequency_cm-1": 90, "symmetry": "Au", "relative_intensity": null, "raman_active": false, "kinetic_energy": "Sr 64%, Cu 20%, Se 16%"}, {"frequency_cm-1": 92, "symmetry": "B1u (∥ c)", "relative_intensity": 5, "raman_active": false, "kinetic_energy": "Cu 43%, Se 33%, Gd 22%"}, {"frequency_cm-1": 96, "symmetry": "B2g", "relative_intensity": null, "raman_active": true, "kinetic_energy": "Sr 42%, Cu 40%, Se 18%"}, {"frequency_cm-1": 96, "symmetry": "B3g", "relative_intensity": null, "raman_active": true, "kinetic_energy": "Sr 57%, Cu 30%"}, {"frequency_cm-1": 98, "symmetry": "B1g", "relative_intensity": null, "raman_active": true, "kinetic_energy": "Sr 62%, Cu 21%, Gd 16%"}, {"frequency_cm-1": 101, "symmetry": "B2u (∥ b)", "relative_intensity": 0, "raman_active": false, "kinetic_energy": "Sr 61%, Gd 22%"}, {"frequency_cm-1": 103, "symmetry": "B3u (∥ a)", "relative_intensity": 14, "raman_active": false, "kinetic_energy": "Sr 60%, Gd 23%"}, {"frequency_cm-1": 103, "symmetry": "B2g", "relative_intensity": null, "raman_active": true, "kinetic_energy": "Cu 41%, Gd 32%, Sr 17%"}, {"frequency_cm-1": 107, "symmetry": "Ag", "relative_intensity": null, "raman_active": true, "kinetic_energy": "Sr 69%, Se 19%"}, {"frequency_cm-1": 116, "symmetry": "B3u (∥ a)", "relative_intensity": 0, "raman_active": false, "kinetic_energy": "Sr 62%, Se 28%"}, {"frequency_cm-1": 118, "symmetry": "Ag", "relative_intensity": null, "raman_active": true, "kinetic_energy": "Sr 60%, Se 21%, Gd 16%"}, {"frequency_cm-1": 119, "symmetry": "B1u (∥ c)", "relative_intensity": 19, "raman_active": false, "kinetic_energy": "Gd 45%, Sr 28%, Se 22%"}, {"frequency_cm-1": 123, "symmetry": "B1u (∥ c)", "relative_intensity": 22, "raman_active": false, "kinetic_energy": "Sr 46%, Gd 41%"}, {"frequency_cm-1": 132, "symmetry": "B2u (∥ b)", "relative_intensity": 9, "raman_active": false, "kinetic_energy": "Se 95%"}, {"frequency_cm-1": 133, "symmetry": "Au", "relative_intensity": null, "raman_active": false, "kinetic_energy": "Se 69%, Gd 25%"}, {"frequency_cm-1": 133, "symmetry": "B1g", "relative_intensity": null, "raman_active": true, "kinetic_energy": "Se 92%"}, {"frequency_cm-1": 135, "symmetry": "B3g", "relative_intensity": null, "raman_active": true, "kinetic_energy": "Se 70%, Gd 28%"}, {"frequency_cm-1": 139, "symmetry": "Au", "relative_intensity": null, "raman_active": false, "kinetic_energy": "Se 80%"}, {"frequency_cm-1": 141, "symmetry": "B1g", "relative_intensity": null, "raman_active": true, "kinetic_energy": "Se 70%, Gd 22%"}, {"frequency_cm-1": 143, "symmetry": "B2g", "relative_intensity": null, "raman_active": true, "kinetic_energy": "Gd 45%, Sr 39%, Se 16%"}, {"frequency_cm-1": 144, "symmetry": "B2u (∥ b)", "relative_intensity": 100, "raman_active": false, "kinetic_energy": "Se 64%, Gd 22%"}, {"frequency_cm-1": 145, "symmetry": "B3g", "relative_intensity": null, "raman_active": true, "kinetic_energy": "Se 82%"}, {"frequency_cm-1": 150, "symmetry": "B3u (∥ a)", "relative_intensity": 77, "raman_active": false, "kinetic_energy": "Se 52%, Gd 31%, Cu 16%"}, {"frequency_cm-1": 150, "symmetry": "B1u (∥ c)", "relative_intensity": 0, "raman_active": false, "kinetic_energy": "Se 88%"}, {"frequency_cm-1": 151, "symmetry": "Ag", "relative_intensity": null, "raman_active": true, "kinetic_energy": "Se 49%, Gd 29%, Cu 21%"}, {"frequency_cm-1": 152, "symmetry": "B2g", "relative_intensity": null, "raman_active": true, "kinetic_energy": "Se 86%"}, {"frequency_cm-1": 156, "symmetry": "B3g", "relative_intensity": null, "raman_active": true, "kinetic_energy": "Se 71%, Cu 23%", "motion": "stretches Cu–Se"}, {"frequency_cm-1": 157, "symmetry": "B2u (∥ b)", "relative_intensity": 19, "raman_active": false, "kinetic_energy": "Se 72%, Cu 23%", "motion": "stretches Cu–Se"}, {"frequency_cm-1": 161, "symmetry": "Au", "relative_intensity": null, "raman_active": false, "kinetic_energy": "Se 69%, Cu 16%", "motion": "stretches Cu–Se"}, {"frequency_cm-1": 162, "symmetry": "B1g", "relative_intensity": null, "raman_active": true, "kinetic_energy": "Se 70%, Cu 16%", "motion": "stretches Cu–Se"}, {"frequency_cm-1": 163, "symmetry": "Ag", "relative_intensity": null, "raman_active": true, "kinetic_energy": "Se 78%"}, {"frequency_cm-1": 165, "symmetry": "B2g", "relative_intensity": null, "raman_active": true, "kinetic_energy": "Se 74%, Gd 17%"}, {"frequency_cm-1": 166, "symmetry": "B1u (∥ c)", "relative_intensity": 26, "raman_active": false, "kinetic_energy": "Se 85%"}, {"frequency_cm-1": 167, "symmetry": "B3u (∥ a)", "relative_intensity": 11, "raman_active": false, "kinetic_energy": "Se 64%, Cu 25%", "motion": "stretches Cu–Se"}, {"frequency_cm-1": 169, "symmetry": "Ag", "relative_intensity": null, "raman_active": true, "kinetic_energy": "Se 73%, Cu 18%"}, {"frequency_cm-1": 169, "symmetry": "B3u (∥ a)", "relative_intensity": 10, "raman_active": false, "kinetic_energy": "Se 85%"}, {"frequency_cm-1": 170, "symmetry": "B1u (∥ c)", "relative_intensity": 4, "raman_active": false, "kinetic_energy": "Se 55%, Cu 38%", "motion": "stretches Cu–Se"}, {"frequency_cm-1": 170, "symmetry": "Ag", "relative_intensity": null, "raman_active": true, "kinetic_energy": "Se 78%, Gd 18%"}, {"frequency_cm-1": 174, "symmetry": "B3u (∥ a)", "relative_intensity": 3, "raman_active": false, "kinetic_energy": "Se 62%, Cu 27%", "motion": "stretches Cu–Se"}, {"frequency_cm-1": 176, "symmetry": "B2g", "relative_intensity": null, "raman_active": true, "kinetic_energy": "Se 70%, Gd 17%"}, {"frequency_cm-1": 182, "symmetry": "B1u (∥ c)", "relative_intensity": 11, "raman_active": false, "kinetic_energy": "Se 72%, Gd 17%"}, {"frequency_cm-1": 184, "symmetry": "B2g", "relative_intensity": null, "raman_active": true, "kinetic_energy": "Se 66%, Cu 28%", "motion": "stretches Cu–Se"}, {"frequency_cm-1": 185, "symmetry": "Ag", "relative_intensity": null, "raman_active": true, "kinetic_energy": "Se 82%, Cu 16%", "motion": "stretches Cu–Se"}, {"frequency_cm-1": 185, "symmetry": "B3u (∥ a)", "relative_intensity": 3, "raman_active": false, "kinetic_energy": "Se 59%, Cu 29%", "motion": "stretches Cu–Se"}, {"frequency_cm-1": 186, "symmetry": "B1u (∥ c)", "relative_intensity": 7, "raman_active": false, "kinetic_energy": "Se 76%"}, {"frequency_cm-1": 187, "symmetry": "B2g", "relative_intensity": null, "raman_active": true, "kinetic_energy": "Se 88%"}, {"frequency_cm-1": 188, "symmetry": "B1u (∥ c)", "relative_intensity": 1, "raman_active": false, "kinetic_energy": "Se 56%, Cu 28%", "motion": "stretches Cu–Se"}, {"frequency_cm-1": 191, "symmetry": "B3u (∥ a)", "relative_intensity": 0, "raman_active": false, "kinetic_energy": "Se 71%, Sr 26%"}, {"frequency_cm-1": 196, "symmetry": "Ag", "relative_intensity": null, "raman_active": true, "kinetic_energy": "Se 56%, Cu 27%", "motion": "stretches Cu–Se"}, {"frequency_cm-1": 205, "symmetry": "B2g", "relative_intensity": null, "raman_active": true, "kinetic_energy": "Se 58%, Gd 23%, Cu 18%", "motion": "stretches Cu–Se"}]}, "ground_state": {"method": "r²SCAN+rVV10", "program": "dft", "energy_above_hull_meV_per_atom": 0, "magnetic_order": "antiferromagnetic", "kind_of_order_is_decided_in_this_method": false}, "notes_on_the_results": {"notes": ["HSE06 gave no electronic permittivity. The response to a field didn't converge with the k-points of our usual mesh, and no finer one was run. So PBEsol stood in for HSE06. In our tests PBEsol+U's value was 8 to 34% above HSE06's in seven magnets, and 81% in one with a narrow gap, so it doesn't compare well with another crystal's in HSE06.", "The Born charges, as means over directions and each element's atoms, are 2.79 for Sr, 3.78 for Gd, 0.41 for Cu and −2.33 for Se. A line's dipole needn't follow from the mean Born charges, since their principal values run from 2.31 to 4.65 for Gd and from −3.08 to −1.57 for Se.", "The remaining notes are on the crystal's structure and ground state.", "The magnetic order is undecided, since the lowest states are too close to rank with confidence.", "The gap depends on the order: in r²SCAN+rVV10 and on the same k-points, another state, with a net moment of 3.5 μB per formula unit, has a gap that is 0.12 eV narrower."]}, "run_times": {"this_property": ["r²SCAN+rVV10 finite-difference Γ-point phonons with their ground state (24 atoms, 48 k-points, spin-polarised): 20 min on 16 vCPUs (AMD EPYC).", "r²SCAN+rVV10 single point with Berry-phase polarisation, 25 runs (24 atoms, 108 k-points, spin-polarised): 62 s to 4.7 min each on 16 vCPUs, summing to 53 min.", "HSE06 single point (24 atoms, 12 k-points, spin-polarised): 91 s on 16 vCPUs (AMD EPYC).", "HSE06 DFPT permittivity and Born charges with their ground state (24 atoms, 12 k-points, spin-polarised): 57 min on 32 vCPUs (AMD EPYC).", "PBEsol single point (24 atoms, 20 k-points, spin-polarised): 89 s on 4 vCPUs (Intel Xeon).", "PBEsol single point (24 atoms, 72 k-points, spin-polarised): 30 s on 16 vCPUs (AMD EPYC).", "PBEsol single point with band energies, 2 runs (24 atoms, 72 k-points, spin-polarised): 99 s (bands at 65 k-points) and 1.9 min (bands at 40 k-points) on 16 vCPUs.", "PBEsol DFPT permittivity and Born charges with their ground state (24 atoms, 48 k-points, further k-points of its own for the field's response, spin-polarised): 2.9 min on 16 vCPUs (AMD EPYC).", "Together these used 52 vCPU-hours."]}}